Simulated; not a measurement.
{"material": "amorphous Nb₅₅Si₃₈Bi₇ oxide", "family": "optical oxide films and glasses", "design": {"base": "Nb", "second": "Bi", "second_percent": 7, "third": "Si", "third_percent": 38, "fourth": null, "fourth_percent": 0}, "nominal_atomic_percent": {"Bi": 2.16, "Nb": 16.98, "O": 69.14, "Si": 11.73}, "method": "The learned potential PET-MAD-S 1.6 cooled 6 melts of about 101 atoms (starting temperature 3900 to 4300 K) at 85 to 95 K/ps, with its pressure corrected to DFT's, to 45% of their starting temperature, and then to 300 K in a few ps. r²SCAN+rVV10 then relaxed each glass's atoms and volume at 0 K. Springs kept the hot anions from pairing. So fast a quench leaves more disorder than a real glass has, and the composition may really crystallise or unmix. VASP then calculated the cells in r²SCAN+rVV10 at one k-point, without spin. A cell counts as relaxed if no force is over 0.15 eV/Å. A learned potential proposes how the ions follow a strain or a field, and directions in which it slides are pinned. That can leave one cell's modulus a fifth too high. The moduli are Voigt's averages, an upper bound. Neighbours are counted within 1.32 times the cation's usual distance to its three nearest anions, and their means are over the cations. The mean bond length averages each kind of bond's median. The formation energy is from the elements' crystals and molecules, whose runs had their own cutoff and k-meshes, with no correction. The electrons' responses are plain r²SCAN's. The spectrum is of independent electrons on a finer mesh, with the empty bands raised by HSE06's shift. Tauc's line is fitted where α is 30,000 to 200,000 per cm, and no gap is given where it ends well below the cells' lowest transitions. The index is at 633 nm, from ε∞ in a finite field, with that spectrum's dispersion.", "check_against_measurements": {"summary": "Against measurements on dense films and bulk glasses of oxides and oxynitrides, this method's mean error, and its root-mean-square error in a change, were: density 1% low and 5% (45 cases); Young's modulus 18% low and 21% (29 cases); index 1% high and 3% (34 cases); dielectric constant κ 3% low and 37% (76 cases); Tauc gap 13% low and 23% (31 cases, and 1 with no value). Over amorphous materials of all sorts, they were 1% high and 2% for 50 bond lengths, and 1% high and 13% for 53 coordination numbers. No formation energy or thermal conductivity was compared.", "properties": {"density": {"bar": "met", "least_change_taken_as_resolved": "12%"}, "Young's modulus": {"bar": "missed, with an error in a change of 21% (23% among films), against a bar of 11% and 64% for predicting no change", "least_change_taken_as_resolved": "26%"}, "refractive index": {"bar": "missed, with an error in a change of 4.1% among films, against a bar of 3.5% and 19% for predicting no change", "least_change_taken_as_resolved": "7%"}, "dielectric constant κ": {"bar": "missed, with an error in a change of 37% (45% among films), against a bar of 15% and 90% for predicting no change", "least_change_taken_as_resolved": "57%"}, "Tauc gap": {"bar": "missed, with an error in a change of 23%, against a bar of 9% and 39% for predicting no change", "least_change_taken_as_resolved": "26%"}, "mean bond length": {"bar": "missed, with an error in a change of 2.7% among films, against a bar of 2% and 22% for predicting no change", "least_change_taken_as_resolved": "4%"}, "mean coordination number": {"bar": "missed, with an error in a change of 13% (15% among films), against a bar of 10% and 69% for predicting no change", "least_change_taken_as_resolved": "17%"}}}, "density_g_per_cm3": {"mean": 3.785, "standard_error": 0.097, "cells": 6}, "youngs_modulus_gpa": {"mean": 58.542, "standard_error": 3.373, "cells": 6}, "refractive_index": {"mean": 1.912, "standard_error": 0.03, "cells": 3}, "static_dielectric_constant": {"mean": 13.197, "standard_error": 1.665, "cells": 3}, "tauc_gap_ev": {"mean": 4.425, "standard_error": 0.043, "cells": 3}, "mean_coordination": {"mean": 4.829, "standard_error": 0.084, "cells": 6}, "mean_bond_length_angstrom": {"mean": 1.862, "standard_error": 0.012, "cells": 6}, "formation_energy_ev_per_atom": {"mean": -2.797, "standard_error": 0.007, "cells": 6}, "reuss_lower_bound_on_youngs_modulus_gpa": 50.726, "neighbours": {"Bi": {"O": {"number": 4.538, "median_distance_angstrom": 2.232}}, "Nb": {"O": {"number": 5.427, "median_distance_angstrom": 1.946}}, "O": {"Bi": {"number": 0.141, "median_distance_angstrom": 2.232}, "Nb": {"number": 1.334, "median_distance_angstrom": 1.946}, "Si": {"number": 0.68, "median_distance_angstrom": 1.621}}, "Si": {"O": {"number": 4.014, "median_distance_angstrom": 1.621}}}, "spectrum": {"note": "Near and below the gap it includes the defect states that so fast a quench leaves.", "photon_energy_ev": [3.4, 3.9, 4.4, 4.9, 5.4, 5.9, 6.4, 6.9, 7.4], "epsilon_2": [0.0, 0.0, 0.059, 0.606, 2.123, 3.693, 4.19, 3.92, 3.445]}, "notes_on_the_results": {"remarks": ["Cell 1 gave no response to a field. The electrons didn't reach self-consistency.", "HSE06's highest filled and lowest empty levels at Γ, which may be a defect's, lie 4.29, 4.27, 4.34, 4.33 eV apart in the cells. It puts the six levels on each side of the gap 1.08 eV further apart, on average, than r²SCAN does.", "Tauc's line is fitted to the cells' mean r²SCAN spectrum of independent electrons, raised by that much, where α is 30,000 to 200,000 cm⁻¹. α first reaches 10,000 cm⁻¹ at 4.50 eV and 100,000 cm⁻¹ at 5.05 eV.", "The cells' own indices are 1.880, 1.972, 1.884, and those cells' mean density is 3.834 g/cm³."]}, "run_times": ["melt and quench on the learned potential PET-MAD-S 1.6 (with VASP's single points, to correct its pressure), 6 runs (97 to 104 atoms): 6,384 to 11,569 s each on 4 vCPUs (AMD EPYC).", "r²SCAN+rVV10 relaxation in VASP, 6 runs (97 to 104 atoms): 627 to 2,889 s each on 16 vCPUs (AMD EPYC, Intel Xeon).", "r²SCAN response to a field in VASP, with no result: 6,718 s on 16 vCPUs (Intel Xeon).", "r²SCAN+rVV10 elastic constants in VASP, 6 runs (97 to 104 atoms): 944 to 1,423 s each on 16 vCPUs (AMD EPYC, Intel Xeon).", "HSE06 levels in VASP, 4 runs (97 to 104 atoms): 254 to 413 s each on 16 vCPUs (AMD EPYC, Intel Xeon).", "r²SCAN optical spectrum in VASP, 4 runs (97 to 104 atoms): 914 to 1,332 s each on 16 vCPUs (AMD EPYC).", "r²SCAN response to a field in VASP, 3 runs (97 to 104 atoms): 3,254 to 6,627 s each on 16 vCPUs (AMD EPYC).", "r²SCAN response to a field in VASP (again, by damped steps, as the Born charges had missed their sum rule), 2 runs (97 to 100 atoms): 4,919 to 4,959 s each on 16 vCPUs (AMD EPYC).", "r²SCAN+rVV10 force constants in VASP, 3 runs (97 to 104 atoms): 721 to 1,517 s each on 16 vCPUs (AMD EPYC, Intel Xeon)."]}